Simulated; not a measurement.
{"formula": "ScFe2", "space_group": "P6_3/mmc", "property": "Bader charges", "method": {"name": "r²SCAN, with Bader's analysis of the density", "program": "our DFT code", "known_error": "In our tests on over 100 crystals, our DFT code's and VASP's mean charges of an element differed by 0.01 e in the median, and by about 0.3 e at most, in perchlorates, where our DFT code's match a calculation with all the electrons."}, "notes": ["A Bader charge is not an oxidation state: in a salt it's usually smaller, and in an alloy it also counts how the atoms share the space.", "Our own script averages the atoms' charges, and gives any maximum of the density on a bond between two like atoms of a non-metal or metalloid to those atoms.", "Electrons between the atoms, as in an electride, count as an atom's unless the density has a maximum there.", "The remaining notes are on the crystal's structure and ground state.", "r²SCAN puts the magnetic metals Cr, Fe and Co too low in energy beside many of their compounds, so one that has been made can seem unstable, most of all where that element is among its competing phases.", "r²SCAN can give a metal moments that are too large, or that the real one lacks, and can choose the wrong order."], "values": {"mean_charges_e": {"Sc": 1.42, "Fe": -0.71}, "mean_basin_volumes_Å3": {"Sc": 11.1, "Fe": 16.3}}, "structure": {"cell": {"a": 4.981, "c": 16.254}, "sites": [["Sc", "4e", 0, 0, 0.0935], ["Sc", "4f", "1/3", "2/3", 0.1563], ["Fe", "4f", "1/3", "2/3", 0.6243], ["Fe", "6g", 0.5, 0, 0], ["Fe", "6h", 0.8335, 0.667, 0.25]], "relaxed_in": "r²SCAN", "starting_structure": "a calculated one from the Materials Project"}, "ground_state": {"method": "r²SCAN", "program": "our DFT code", "energy_above_hull_meV_per_atom": 8, "magnetic_order": "ferrimagnetic"}, "notes_on_the_results": {"notes": ["The remaining notes are on the crystal's structure and ground state.", "The crystal lies 8 meV per atom above another structure of this formula, a measured one (COD 1523284) in space group Fd-3m."]}, "run_times": {"this_property": ["Our DFT code, r²SCAN single point with Bader charges (24 atoms, 300 k-points, spin-polarised): 59 s on 16 vCPUs (AMD EPYC)."]}}